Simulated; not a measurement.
{"material": "amorphous Ti₁O₁.₂₂N₀.₅₂ on 4H-SiC", "family": "amorphous insulators on GaN and silicon carbide", "design": {"channel": "4H-SiC", "host": "Ti", "guest": null, "share": 0.1, "nitrogen": 0.3}, "what": "one periodic stack of amorphous Ti₁O₁.₂₂N₀.₅₂ and 4H-SiC(0001), with two interfaces", "formula": "Ti37C120H24N22O53Si120", "method": "Quenched from the melt with the learned potential PET-MAD, and partly relaxed in r²SCAN with the channel's inner planes held. The barriers use this stack's line-up, HSE06 edges for the channel, and dielectric-dependent PBE0 edges for the vibrating glass. The channel is two mirrored halves, whose backs are capped with hydrogen and face each other across a gap.", "check_against_measurements": {"summary": "Barriers for holes were compared with 18 photoemission values from three groups, mostly of simple oxides on GaN. A change of insulator within one group's values was 0.63 eV off, against 1.03 eV for predicting no change, but among the metal oxides alone it was hardly better than predicting no change. Barriers for electrons failed the same check (1.6 eV off, no better than no change), and oxynitrides, the interface's own dipole and the other properties are unchecked.", "properties": {"barrier for holes": {"bar": "missed, with an error in a change of 0.63 eV, where 0.5 was allowed and predicting no change gives 1.03", "least_change_taken_as_resolved": "0.65 eV"}}, "failed": {"barrier for electrons": "an error in a change of 1.63 eV, against a bar of 0.50 and 1.60 for predicting no change"}}, "known_limit": "Against 12 measured cases on GaN and SiC, ten of this method's conduction edges were within about 0.8 eV, as often high as low. MgO's was about 3 eV too low, and that of an oxide of Al and Ti 1.5 eV too high. So a change in the barrier for electrons between insulators was no better than predicting none.", "caveats": ["By our own rule, a cell is partly crystallised if its cations' strongest Bragg peak is over half a perfect crystal's. Glassy ones have 0.15 to 0.4 of it, and some lie between.", "The hybrid's gaps of these glasses can miss those of real films by about 2 eV either way. Silica's is 9.9 eV against a measured 8.9 (Afanas'ev and Stesmans, 2000), and MgO's barriers on GaN are 2.3 eV for holes and 0.1 for electrons, against a measured 1.2 and 2.8 (Supardan and colleagues, 2019)."], "quench_ps": 14.1, "partly_crystallised": false, "strongest_bragg_peak_of_the_cations": 0.318, "barriers_ev": {"electrons": -0.551, "holes": 0.5}, "r2scan_gap_at_one_k_point_ev": 1.015, "largest_force_left_ev_angstrom": 0.1, "structure_from_learned_potential": {"lattice_angstrom": [[9.228, 5.328, 0.0], [-9.228, 5.328, 0.0], [0.0, 0.0, 42.899]], "sites_fractional": [["Si", 0.9987, 0.4997, 0.6393], ["Si", 0.1661, 0.8341, 0.6386], ["Si", 0.9989, 0.9992, 0.6396], ["Si", 0.1668, 0.3335, 0.6383], ["Si", 0.3322, 0.6648, 0.6393], ["Si", 0.3347, 0.1679, 0.6375], ["Si", 0.4977, 0.4979, 0.6387], ["Si", 0.6677, 0.8354, 0.6386], ["Si", 0.5016, 0.0001, 0.6366], ["Si", 0.6669, 0.3322, 0.6373], ["Si", 0.8358, 0.6692, 0.6389], ["Si", 0.8329, 0.1667, 0.6385], ["C", 0.166, 0.6659, 0.6248], ["C", 0.3339, 0.0002, 0.6238], ["C", 0.1661, 0.1663, 0.6243], ["C", 0.3328, 0.4998, 0.624], ["C", 0.4992, 0.8315, 0.6242], ["C", 0.501, 0.3341, 0.6234], ["C", 0.6663, 0.6665, 0.6253], ["C", 0.8341, 0.0013, 0.6241], ["C", 0.668, 0.1664, 0.6227], ["C", 0.8335, 0.5012, 0.6243], ["C", 0.0002, 0.8345, 0.6235], ["C", 0.9999, 0.3339, 0.6246], ["Si", 0.1663, 0.6663, 0.5804], ["Si", 0.3332, 1.0, 0.5799], ["Si", 0.1662, 0.1663, 0.5802], ["Si", 0.3331, 0.5, 0.5801], ["Si", 0.4997, 0.8327, 0.5801], ["Si", 0.5001, 0.3336, 0.5797], ["Si", 0.6667, 0.6667, 0.5806], ["Si", 0.8336, 0.0002, 0.5802], ["Si", 0.667, 0.1666, 0.5794], ["Si", 0.8337, 0.5006, 0.5802], ["Si", 0.9999, 0.8336, 0.58], ["Si", 0.9999, 0.3335, 0.5803], ["C", 0.1667, 0.5, 0.5656], ["C", 0.3333, 0.8333, 0.5656], ["C", 0.1667, 1.0, 0.5656], ["C", 0.3333, 0.3333, 0.5656], ["C", 0.5, 0.6667, 0.5656], ["C", 0.5, 0.1667, 0.5656], ["C", 0.6667, 0.5, 0.5656], ["C", 0.8333, 0.8333, 0.5656], ["C", 0.6667, 1.0, 0.5656], ["C", 0.8333, 0.3333, 0.5656], ["C", 0.0, 0.6667, 0.5656], ["C", 0.0, 0.1667, 0.5656], ["Si", 0.1667, 0.5, 0.5214], ["Si", 0.3333, 0.8333, 0.5214], ["Si", 0.1667, 1.0, 0.5214], ["Si", 0.3333, 0.3333, 0.5214], ["Si", 0.5, 0.6667, 0.5214], ["Si", 0.5, 0.1667, 0.5214], ["Si", 0.6667, 0.5, 0.5214], ["Si", 0.8333, 0.8333, 0.5214], ["Si", 0.6667, 1.0, 0.5214], ["Si", 0.8333, 0.3333, 0.5214], ["Si", 0.0, 0.6667, 0.5214], ["Si", 0.0, 0.1667, 0.5214], ["C", 0.1667, 0.6667, 0.5067], ["C", 0.3333, 0.0, 0.5067], ["C", 0.1667, 0.1667, 0.5067], ["C", 0.3333, 0.5, 0.5067], ["C", 0.5, 0.8333, 0.5067], ["C", 0.5, 0.3333, 0.5067], ["C", 0.6667, 0.6667, 0.5067], ["C", 0.8333, 0.0, 0.5067], ["C", 0.6667, 0.1667, 0.5067], ["C", 0.8333, 0.5, 0.5067], ["C", 0.0, 0.8333, 0.5067], ["C", 0.0, 0.3333, 0.5067], ["Si", 0.1667, 0.6667, 0.4627], ["Si", 0.3333, 0.0, 0.4627], ["Si", 0.1667, 0.1667, 0.4627], ["Si", 0.3333, 0.5, 0.4627], ["Si", 0.5, 0.8333, 0.4627], ["Si", 0.5, 0.3333, 0.4627], ["Si", 0.6667, 0.6667, 0.4627], ["Si", 0.8333, 0.0, 0.4627], ["Si", 0.6667, 0.1667, 0.4627], ["Si", 0.8333, 0.5, 0.4627], ["Si", 0.0, 0.8333, 0.4627], ["Si", 0.0, 0.3333, 0.4627], ["C", 1.0, 0.5, 0.4482], ["C", 0.1667, 0.8333, 0.4482], ["C", 0.0, 0.0, 0.4482], ["C", 0.1667, 0.3333, 0.4482], ["C", 0.3333, 0.6667, 0.4482], ["C", 0.3333, 0.1667, 0.4482], ["C", 0.5, 0.5, 0.4482], ["C", 0.6667, 0.8333, 0.4482], ["C", 0.5, 1.0, 0.4482], ["C", 0.6667, 0.3333, 0.4482], ["C", 0.8333, 0.6667, 0.4482], ["C", 0.8333, 0.1667, 0.4482], ["Si", 1.0, 0.5, 0.404], ["Si", 0.1667, 0.8333, 0.404], ["Si", 0.0, 0.0, 0.404], ["Si", 0.1667, 0.3333, 0.404], ["Si", 0.3333, 0.6667, 0.404], ["Si", 0.3333, 0.1667, 0.404], ["Si", 0.5, 0.5, 0.404], ["Si", 0.6667, 0.8333, 0.404], ["Si", 0.5, 1.0, 0.404], ["Si", 0.6667, 0.3333, 0.404], ["Si", 0.8333, 0.6667, 0.404], ["Si", 0.8333, 0.1667, 0.404], ["C", 0.1667, 0.6667, 0.3893], ["C", 0.3333, 0.0, 0.3893], ["C", 0.1667, 0.1667, 0.3893], ["C", 0.3333, 0.5, 0.3893], ["C", 0.5, 0.8333, 0.3893], ["C", 0.5, 0.3333, 0.3893], ["C", 0.6667, 0.6667, 0.3893], ["C", 0.8333, 0.0, 0.3893], ["C", 0.6667, 0.1667, 0.3893], ["C", 0.8333, 0.5, 0.3893], ["C", 0.0, 0.8333, 0.3893], ["C", 0.0, 0.3333, 0.3893], ["H", 0.1667, 0.6667, 0.3644], ["H", 0.3333, 0.0, 0.3644], ["H", 0.1667, 0.1667, 0.3644], ["H", 0.3333, 0.5, 0.3644], ["H", 0.5, 0.8333, 0.3644], ["H", 0.5, 0.3333, 0.3644], ["H", 0.6667, 0.6667, 0.3644], ["H", 0.8333, 0.0, 0.3644], ["H", 0.6667, 0.1667, 0.3644], ["H", 0.8333, 0.5, 0.3644], ["H", 0.0, 0.8333, 0.3644], ["H", 0.0, 0.3333, 0.3644], ["Si", 0.0022, 0.4979, 0.9985], ["Si", 0.1677, 0.8352, 0.0002], ["Si", 0.0005, 0.0005, 0.9995], ["Si", 0.1695, 0.3347, 0.0007], ["Si", 0.3352, 0.6691, 0.9996], ["Si", 0.3322, 0.1665, 0.9999], ["Si", 0.5018, 0.502, 0.0006], ["Si", 0.6687, 0.8351, 0.9992], ["Si", 0.5024, 0.0031, 0.9991], ["Si", 0.6692, 0.3335, 0.0003], ["Si", 0.8361, 0.6691, 0.0001], ["Si", 0.834, 0.1673, 0.0001], ["C", 0.1662, 0.6673, 0.0138], ["C", 0.3343, 0.0007, 0.0145], ["C", 0.1664, 0.1665, 0.0147], ["C", 0.335, 0.5008, 0.0153], ["C", 0.5028, 0.8361, 0.014], ["C", 0.5007, 0.3336, 0.014], ["C", 0.669, 0.6684, 0.0144], ["C", 0.8346, 0.001, 0.0143], ["C", 0.6688, 0.1674, 0.0152], ["C", 0.8364, 0.5021, 0.0138], ["C", 0.0012, 0.8348, 0.0148], ["C", 0.0014, 0.3328, 0.0146], ["Si", 0.1663, 0.6667, 0.0582], ["Si", 0.3335, 1.0, 0.0585], ["Si", 0.1664, 0.1665, 0.0587], ["Si", 0.3336, 0.5001, 0.0588], ["Si", 0.5007, 0.834, 0.0582], ["Si", 0.4998, 0.3331, 0.0584], ["Si", 0.667, 0.6671, 0.0586], ["Si", 0.8334, 0.0003, 0.0585], ["Si", 0.667, 0.1665, 0.0587], ["Si", 0.8342, 0.5005, 0.0583], ["Si", 0.0002, 0.8337, 0.0587], ["Si", 0.0001, 0.3333, 0.0586], ["C", 0.1667, 0.5, 0.0732], ["C", 0.3333, 0.8333, 0.0732], ["C", 0.1667, 1.0, 0.0732], ["C", 0.3333, 0.3333, 0.0732], ["C", 0.5, 0.6667, 0.0732], ["C", 0.5, 0.1667, 0.0732], ["C", 0.6667, 0.5, 0.0732], ["C", 0.8333, 0.8333, 0.0732], ["C", 0.6667, 1.0, 0.0732], ["C", 0.8333, 0.3333, 0.0732], ["C", 0.0, 0.6667, 0.0732], ["C", 0.0, 0.1667, 0.0732], ["Si", 0.1667, 0.5, 0.1174], ["Si", 0.3333, 0.8333, 0.1174], ["Si", 0.1667, 1.0, 0.1174], ["Si", 0.3333, 0.3333, 0.1174], ["Si", 0.5, 0.6667, 0.1174], ["Si", 0.5, 0.1667, 0.1174], ["Si", 0.6667, 0.5, 0.1174], ["Si", 0.8333, 0.8333, 0.1174], ["Si", 0.6667, 1.0, 0.1174], ["Si", 0.8333, 0.3333, 0.1174], ["Si", 0.0, 0.6667, 0.1174], ["Si", 0.0, 0.1667, 0.1174], ["C", 0.1667, 0.6667, 0.1321], ["C", 0.3333, 0.0, 0.1321], ["C", 0.1667, 0.1667, 0.1321], ["C", 0.3333, 0.5, 0.1321], ["C", 0.5, 0.8333, 0.1321], ["C", 0.5, 0.3333, 0.1321], ["C", 0.6667, 0.6667, 0.1321], ["C", 0.8333, 0.0, 0.1321], ["C", 0.6667, 0.1667, 0.1321], ["C", 0.8333, 0.5, 0.1321], ["C", 0.0, 0.8333, 0.1321], ["C", 0.0, 0.3333, 0.1321], ["Si", 0.1667, 0.6667, 0.1761], ["Si", 0.3333, 0.0, 0.1761], ["Si", 0.1667, 0.1667, 0.1761], ["Si", 0.3333, 0.5, 0.1761], ["Si", 0.5, 0.8333, 0.1761], ["Si", 0.5, 0.3333, 0.1761], ["Si", 0.6667, 0.6667, 0.1761], ["Si", 0.8333, 0.0, 0.1761], ["Si", 0.6667, 0.1667, 0.1761], ["Si", 0.8333, 0.5, 0.1761], ["Si", 0.0, 0.8333, 0.1761], ["Si", 0.0, 0.3333, 0.1761], ["C", 1.0, 0.5, 0.1906], ["C", 0.1667, 0.8333, 0.1906], ["C", 0.0, 0.0, 0.1906], ["C", 0.1667, 0.3333, 0.1906], ["C", 0.3333, 0.6667, 0.1906], ["C", 0.3333, 0.1667, 0.1906], ["C", 0.5, 0.5, 0.1906], ["C", 0.6667, 0.8333, 0.1906], ["C", 0.5, 1.0, 0.1906], ["C", 0.6667, 0.3333, 0.1906], ["C", 0.8333, 0.6667, 0.1906], ["C", 0.8333, 0.1667, 0.1906], ["Si", 1.0, 0.5, 0.2348], ["Si", 0.1667, 0.8333, 0.2348], ["Si", 0.0, 0.0, 0.2348], ["Si", 0.1667, 0.3333, 0.2348], ["Si", 0.3333, 0.6667, 0.2348], ["Si", 0.3333, 0.1667, 0.2348], ["Si", 0.5, 0.5, 0.2348], ["Si", 0.6667, 0.8333, 0.2348], ["Si", 0.5, 1.0, 0.2348], ["Si", 0.6667, 0.3333, 0.2348], ["Si", 0.8333, 0.6667, 0.2348], ["Si", 0.8333, 0.1667, 0.2348], ["C", 0.1667, 0.6667, 0.2495], ["C", 0.3333, 0.0, 0.2495], ["C", 0.1667, 0.1667, 0.2495], ["C", 0.3333, 0.5, 0.2495], ["C", 0.5, 0.8333, 0.2495], ["C", 0.5, 0.3333, 0.2495], ["C", 0.6667, 0.6667, 0.2495], ["C", 0.8333, 0.0, 0.2495], ["C", 0.6667, 0.1667, 0.2495], ["C", 0.8333, 0.5, 0.2495], ["C", 0.0, 0.8333, 0.2495], ["C", 0.0, 0.3333, 0.2495], ["H", 0.1667, 0.6667, 0.2744], ["H", 0.3333, 0.0, 0.2744], ["H", 0.1667, 0.1667, 0.2744], ["H", 0.3333, 0.5, 0.2744], ["H", 0.5, 0.8333, 0.2744], ["H", 0.5, 0.3333, 0.2744], ["H", 0.6667, 0.6667, 0.2744], ["H", 0.8333, 0.0, 0.2744], ["H", 0.6667, 0.1667, 0.2744], ["H", 0.8333, 0.5, 0.2744], ["H", 0.0, 0.8333, 0.2744], ["H", 0.0, 0.3333, 0.2744], ["N", 0.5641, 0.2783, 0.8509], ["Ti", 0.9903, 0.3488, 0.9295], ["O", 0.6742, 0.5861, 0.8395], ["N", 0.0086, 0.8342, 0.7276], ["O", 0.8148, 0.8217, 0.9114], ["Ti", 0.5271, 0.4181, 0.8224], ["O", 0.1857, 0.1951, 0.725], ["O", 0.1598, 0.8464, 0.9612], ["O", 0.7595, 0.9218, 0.7318], ["Ti", 0.2075, 0.1634, 0.8155], ["O", 0.3204, 0.8797, 0.9032], ["N", 0.3041, 0.0243, 0.7364], ["Ti", 0.1673, 0.9963, 0.7033], ["O", 0.4819, 0.858, 0.7243], ["Ti", 0.1942, 0.8832, 0.8774], ["N", 0.5027, 0.9505, 0.8434], ["N", 0.2844, 0.0621, 0.8497], ["Ti", 0.8334, 0.6564, 0.8082], ["Ti", 0.3337, 0.5236, 0.9398], ["O", 0.8181, 0.1956, 0.8484], ["O", 0.1687, 0.6855, 0.7301], ["O", 0.4477, 0.6214, 0.7438], ["Ti", 0.0282, 0.6816, 0.7053], ["O", 0.7005, 0.4741, 0.787], ["Ti", 0.3684, 0.329, 0.7039], ["O", 0.8532, 0.0842, 0.7925], ["O", 0.1217, 0.4108, 0.8494], ["Ti", 0.1657, 0.1659, 0.932], ["O", 0.4775, 0.5203, 0.7939], ["O", 0.1758, 0.4742, 0.9093], ["O", 0.1671, 0.7411, 0.8491], ["N", 0.8294, 0.3224, 0.9085], ["Ti", 0.3079, 0.498, 0.7789], ["N", 0.3999, 0.2196, 0.7971], ["Ti", 0.7885, 0.19, 0.773], ["N", 0.9904, 0.9869, 0.6796], ["O", 0.1782, 0.3357, 0.962], ["Ti", 0.1852, 0.7234, 0.8088], ["O", 0.1744, 0.3124, 0.7958], ["O", 0.9924, 0.1641, 0.916], ["N", 0.1587, 0.8354, 0.6783], ["Ti", 0.8151, 0.3212, 0.704], ["O", 0.8296, 0.1718, 0.677], ["Ti", 0.8229, 0.9886, 0.932], ["O", 0.6951, 0.0156, 0.9078], ["Ti", 0.6467, 0.6376, 0.9299], ["O", 0.6766, 0.3292, 0.9627], ["Ti", 0.6387, 0.764, 0.76], ["Ti", 0.4643, 0.1042, 0.8277], ["Ti", 0.6596, 0.1861, 0.936], ["O", 0.7064, 0.8851, 0.8431], ["O", 0.5061, 0.5127, 0.9621], ["N", 0.1956, 0.037, 0.9086], ["Ti", 0.0863, 0.2864, 0.7165], ["O", 0.0188, 0.7018, 0.7878], ["N", 0.999, 0.9967, 0.9587], ["Ti", 0.989, 0.2694, 0.8248], ["O", 0.6866, 0.8401, 0.9609], ["O", 0.4919, 0.6199, 0.9109], ["Ti", 0.8501, 0.8344, 0.7041], ["O", 0.8615, 0.5309, 0.8591], ["O", 0.6989, 0.6497, 0.7301], ["O", 0.6763, 0.8491, 0.6768], ["N", 0.5036, 0.0223, 0.9596], ["N", 0.3348, 0.6619, 0.9607], ["Ti", 0.3785, 0.2147, 0.8813], ["Ti", 0.6459, 0.9788, 0.7067], ["O", 0.1696, 0.3342, 0.6767], ["O", 0.4063, 0.6321, 0.8555], ["O", 0.2048, 0.4558, 0.7346], ["O", 0.9859, 0.4948, 0.678], ["O", 0.8472, 0.6808, 0.6772], ["O", 0.5753, 0.8435, 0.7869], ["O", 0.8468, 0.4901, 0.7271], ["Ti", 0.4965, 0.7839, 0.8269], ["O", 0.0006, 0.4755, 0.961], ["Ti", 0.5115, 0.1618, 0.6996], ["O", 0.302, 0.3217, 0.9051], ["Ti", 0.1379, 0.8988, 0.7671], ["N", 0.2999, 0.643, 0.7992], ["O", 0.011, 0.7568, 0.899], ["Ti", 0.7194, 0.3797, 0.883], ["N", 0.0807, 0.0062, 0.7902], ["Ti", 0.3267, 0.6685, 0.7197], ["O", 0.3307, 0.6567, 0.6775], ["O", 0.2908, 0.9088, 0.7931], ["Ti", 0.4587, 0.1567, 0.7629], ["Ti", 0.8969, 0.9465, 0.8146], ["O", 0.5134, 0.0072, 0.675], ["O", 0.3571, 0.3512, 0.8483], ["Ti", 0.6855, 0.0233, 0.8638], ["Ti", 0.3592, 0.0206, 0.9336], ["O", 0.9252, 0.811, 0.8401], ["O", 0.8303, 0.1644, 0.9609], ["N", 0.6649, 0.309, 0.6768], ["N", 0.5067, 0.3192, 0.7312], ["O", 0.0305, 0.1192, 0.8389], ["O", 0.3147, 0.1578, 0.9617], ["N", 0.3418, 0.1724, 0.6779], ["N", 0.6509, 0.1572, 0.7278], ["N", 0.5121, 0.1846, 0.9095], ["Ti", 0.2817, 0.4641, 0.8727], ["Ti", 0.688, 0.4887, 0.7445], ["O", 0.479, 0.4785, 0.6766], ["O", 0.8445, 0.684, 0.9611], ["O", 0.913, 0.346, 0.7939], ["O", 0.5979, 0.14, 0.7884], ["Ti", 0.0022, 0.8344, 0.9384], ["Ti", 0.8319, 0.6728, 0.8752], ["N", 0.6913, 0.5273, 0.9023], ["O", 0.9153, 0.2529, 0.7342], ["N", 0.7917, 0.7761, 0.787]]}, "structure_after_r2scan": {"lattice_angstrom": [[9.228, 5.328, 0.0], [-9.228, 5.328, 0.0], [0.0, 0.0, 42.899]], "sites_fractional": [["Si", 0.9978, 0.4987, 0.6391], ["Si", 0.1649, 0.8329, 0.6389], ["Si", 0.9982, 0.9984, 0.6396], ["Si", 0.1663, 0.3326, 0.6382], ["Si", 0.3314, 0.6638, 0.6395], ["Si", 0.3333, 0.1662, 0.6376], ["Si", 0.4967, 0.4969, 0.6389], ["Si", 0.6668, 0.8349, 0.6386], ["Si", 0.5003, 0.999, 0.6369], ["Si", 0.6663, 0.3319, 0.6374], ["Si", 0.8348, 0.6685, 0.639], ["Si", 0.8329, 0.1663, 0.6386], ["C", 0.1655, 0.6651, 0.625], ["C", 0.3331, 0.999, 0.6239], ["C", 0.1654, 0.1657, 0.6243], ["C", 0.3322, 0.4993, 0.6241], ["C", 0.4982, 0.8308, 0.6244], ["C", 0.5, 0.3332, 0.6236], ["C", 0.6653, 0.6658, 0.6254], ["C", 0.8333, 0.0007, 0.6242], ["C", 0.6672, 0.1655, 0.6231], ["C", 0.8331, 0.5008, 0.6243], ["C", 0.9994, 0.8336, 0.6236], ["C", 0.9996, 0.3333, 0.6246], ["Si", 0.1662, 0.6662, 0.5805], ["Si", 0.3329, 0.9997, 0.58], ["Si", 0.1661, 0.1661, 0.5802], ["Si", 0.3331, 0.4999, 0.5802], ["Si", 0.4995, 0.8325, 0.5802], ["Si", 0.4999, 0.3333, 0.5799], ["Si", 0.6664, 0.6664, 0.5806], ["Si", 0.8336, 0.0003, 0.5802], ["Si", 0.667, 0.1664, 0.5796], ["Si", 0.8335, 0.5005, 0.5802], ["Si", 0.9998, 0.8335, 0.5802], ["Si", 0.9998, 0.3333, 0.5803], ["C", 0.1667, 0.5, 0.5656], ["C", 0.3333, 0.8333, 0.5656], ["C", 0.1667, 1.0, 0.5656], ["C", 0.3333, 0.3333, 0.5656], ["C", 0.5, 0.6667, 0.5656], ["C", 0.5, 0.1667, 0.5656], ["C", 0.6667, 0.5, 0.5656], ["C", 0.8333, 0.8333, 0.5656], ["C", 0.6667, 1.0, 0.5656], ["C", 0.8333, 0.3333, 0.5656], ["C", 0.0, 0.6667, 0.5656], ["C", 0.0, 0.1667, 0.5656], ["Si", 0.1667, 0.5, 0.5214], ["Si", 0.3333, 0.8333, 0.5214], ["Si", 0.1667, 1.0, 0.5214], ["Si", 0.3333, 0.3333, 0.5214], ["Si", 0.5, 0.6667, 0.5214], ["Si", 0.5, 0.1667, 0.5214], ["Si", 0.6667, 0.5, 0.5214], ["Si", 0.8333, 0.8333, 0.5214], ["Si", 0.6667, 1.0, 0.5214], ["Si", 0.8333, 0.3333, 0.5214], ["Si", 0.0, 0.6667, 0.5214], ["Si", 0.0, 0.1667, 0.5214], ["C", 0.1667, 0.6667, 0.5067], ["C", 0.3333, 0.0, 0.5067], ["C", 0.1667, 0.1667, 0.5067], ["C", 0.3333, 0.5, 0.5067], ["C", 0.5, 0.8333, 0.5067], ["C", 0.5, 0.3333, 0.5067], ["C", 0.6667, 0.6667, 0.5067], ["C", 0.8333, 0.0, 0.5067], ["C", 0.6667, 0.1667, 0.5067], ["C", 0.8333, 0.5, 0.5067], ["C", 0.0, 0.8333, 0.5067], ["C", 0.0, 0.3333, 0.5067], ["Si", 0.1667, 0.6667, 0.4627], ["Si", 0.3333, 0.0, 0.4627], ["Si", 0.1667, 0.1667, 0.4627], ["Si", 0.3333, 0.5, 0.4627], ["Si", 0.5, 0.8333, 0.4627], ["Si", 0.5, 0.3333, 0.4627], ["Si", 0.6667, 0.6667, 0.4627], ["Si", 0.8333, 0.0, 0.4627], ["Si", 0.6667, 0.1667, 0.4627], ["Si", 0.8333, 0.5, 0.4627], ["Si", 0.0, 0.8333, 0.4627], ["Si", 0.0, 0.3333, 0.4627], ["C", 1.0, 0.5, 0.4482], ["C", 0.1667, 0.8333, 0.4482], ["C", 0.0, 0.0, 0.4482], ["C", 0.1667, 0.3333, 0.4482], ["C", 0.3333, 0.6667, 0.4482], ["C", 0.3333, 0.1667, 0.4482], ["C", 0.5, 0.5, 0.4482], ["C", 0.6667, 0.8333, 0.4482], ["C", 0.5, 1.0, 0.4482], ["C", 0.6667, 0.3333, 0.4482], ["C", 0.8333, 0.6667, 0.4482], ["C", 0.8333, 0.1667, 0.4482], ["Si", 1.0, 0.5, 0.404], ["Si", 0.1667, 0.8333, 0.404], ["Si", 0.0, 0.0, 0.404], ["Si", 0.1667, 0.3333, 0.404], ["Si", 0.3333, 0.6667, 0.404], ["Si", 0.3333, 0.1667, 0.404], ["Si", 0.5, 0.5, 0.404], ["Si", 0.6667, 0.8333, 0.404], ["Si", 0.5, 1.0, 0.404], ["Si", 0.6667, 0.3333, 0.404], ["Si", 0.8333, 0.6667, 0.404], ["Si", 0.8333, 0.1667, 0.404], ["C", 0.1667, 0.6667, 0.3893], ["C", 0.3333, 0.0, 0.3893], ["C", 0.1667, 0.1667, 0.3893], ["C", 0.3333, 0.5, 0.3893], ["C", 0.5, 0.8333, 0.3893], ["C", 0.5, 0.3333, 0.3893], ["C", 0.6667, 0.6667, 0.3893], ["C", 0.8333, 0.0, 0.3893], ["C", 0.6667, 0.1667, 0.3893], ["C", 0.8333, 0.5, 0.3893], ["C", 0.0, 0.8333, 0.3893], ["C", 0.0, 0.3333, 0.3893], ["H", 0.1667, 0.6667, 0.3644], ["H", 0.3333, 0.0, 0.3644], ["H", 0.1667, 0.1667, 0.3644], ["H", 0.3333, 0.5, 0.3644], ["H", 0.5, 0.8333, 0.3644], ["H", 0.5, 0.3333, 0.3644], ["H", 0.6667, 0.6667, 0.3644], ["H", 0.8333, 0.0, 0.3644], ["H", 0.6667, 0.1667, 0.3644], ["H", 0.8333, 0.5, 0.3644], ["H", 0.0, 0.8333, 0.3644], ["H", 0.0, 0.3333, 0.3644], ["Si", 0.0005, 0.4966, 0.9989], ["Si", 0.1657, 0.8341, 0.0002], ["Si", 0.9993, 0.9998, 1.0], ["Si", 0.1689, 0.3343, 0.001], ["Si", 0.3338, 0.6682, 0.9999], ["Si", 0.3307, 0.1658, 0.0002], ["Si", 0.5014, 0.5017, 0.0007], ["Si", 0.6675, 0.8343, 0.9999], ["Si", 0.4998, 0.0017, 0.9998], ["Si", 0.6677, 0.3325, 0.0006], ["Si", 0.8349, 0.668, 0.0003], ["Si", 0.8325, 0.1664, 0.0006], ["C", 0.1649, 0.6666, 0.0139], ["C", 0.3322, 0.9999, 0.0147], ["C", 0.1657, 0.1664, 0.015], ["C", 0.3346, 0.5005, 0.0153], ["C", 0.5015, 0.8352, 0.0142], ["C", 0.4996, 0.333, 0.014], ["C", 0.6681, 0.6676, 0.0146], ["C", 0.8335, 0.0005, 0.0146], ["C", 0.6673, 0.1665, 0.0154], ["C", 0.835, 0.501, 0.0139], ["C", 0.9999, 0.8338, 0.0149], ["C", 0.0006, 0.332, 0.0147], ["Si", 0.166, 0.6666, 0.0582], ["Si", 0.333, 0.9997, 0.0586], ["Si", 0.1662, 0.1663, 0.0588], ["Si", 0.3335, 0.5, 0.0588], ["Si", 0.5004, 0.8338, 0.0583], ["Si", 0.4996, 0.333, 0.0584], ["Si", 0.6669, 0.6668, 0.0586], ["Si", 0.8333, 0.0001, 0.0586], ["Si", 0.6667, 0.1662, 0.0589], ["Si", 0.834, 0.5004, 0.0583], ["Si", 1.0, 0.8334, 0.0588], ["Si", 1.0, 0.333, 0.0586], ["C", 0.1667, 0.5, 0.0732], ["C", 0.3333, 0.8333, 0.0732], ["C", 0.1667, 1.0, 0.0732], ["C", 0.3333, 0.3333, 0.0732], ["C", 0.5, 0.6667, 0.0732], ["C", 0.5, 0.1667, 0.0732], ["C", 0.6667, 0.5, 0.0732], ["C", 0.8333, 0.8333, 0.0732], ["C", 0.6667, 1.0, 0.0732], ["C", 0.8333, 0.3333, 0.0732], ["C", 0.0, 0.6667, 0.0732], ["C", 0.0, 0.1667, 0.0732], ["Si", 0.1667, 0.5, 0.1174], ["Si", 0.3333, 0.8333, 0.1174], ["Si", 0.1667, 1.0, 0.1174], ["Si", 0.3333, 0.3333, 0.1174], ["Si", 0.5, 0.6667, 0.1174], ["Si", 0.5, 0.1667, 0.1174], ["Si", 0.6667, 0.5, 0.1174], ["Si", 0.8333, 0.8333, 0.1174], ["Si", 0.6667, 1.0, 0.1174], ["Si", 0.8333, 0.3333, 0.1174], ["Si", 0.0, 0.6667, 0.1174], ["Si", 0.0, 0.1667, 0.1174], ["C", 0.1667, 0.6667, 0.1321], ["C", 0.3333, 0.0, 0.1321], ["C", 0.1667, 0.1667, 0.1321], ["C", 0.3333, 0.5, 0.1321], ["C", 0.5, 0.8333, 0.1321], ["C", 0.5, 0.3333, 0.1321], ["C", 0.6667, 0.6667, 0.1321], ["C", 0.8333, 0.0, 0.1321], ["C", 0.6667, 0.1667, 0.1321], ["C", 0.8333, 0.5, 0.1321], ["C", 0.0, 0.8333, 0.1321], ["C", 0.0, 0.3333, 0.1321], ["Si", 0.1667, 0.6667, 0.1761], ["Si", 0.3333, 0.0, 0.1761], ["Si", 0.1667, 0.1667, 0.1761], ["Si", 0.3333, 0.5, 0.1761], ["Si", 0.5, 0.8333, 0.1761], ["Si", 0.5, 0.3333, 0.1761], ["Si", 0.6667, 0.6667, 0.1761], ["Si", 0.8333, 0.0, 0.1761], ["Si", 0.6667, 0.1667, 0.1761], ["Si", 0.8333, 0.5, 0.1761], ["Si", 0.0, 0.8333, 0.1761], ["Si", 0.0, 0.3333, 0.1761], ["C", 1.0, 0.5, 0.1906], ["C", 0.1667, 0.8333, 0.1906], ["C", 0.0, 0.0, 0.1906], ["C", 0.1667, 0.3333, 0.1906], ["C", 0.3333, 0.6667, 0.1906], ["C", 0.3333, 0.1667, 0.1906], ["C", 0.5, 0.5, 0.1906], ["C", 0.6667, 0.8333, 0.1906], ["C", 0.5, 1.0, 0.1906], ["C", 0.6667, 0.3333, 0.1906], ["C", 0.8333, 0.6667, 0.1906], ["C", 0.8333, 0.1667, 0.1906], ["Si", 1.0, 0.5, 0.2348], ["Si", 0.1667, 0.8333, 0.2348], ["Si", 0.0, 0.0, 0.2348], ["Si", 0.1667, 0.3333, 0.2348], ["Si", 0.3333, 0.6667, 0.2348], ["Si", 0.3333, 0.1667, 0.2348], ["Si", 0.5, 0.5, 0.2348], ["Si", 0.6667, 0.8333, 0.2348], ["Si", 0.5, 1.0, 0.2348], ["Si", 0.6667, 0.3333, 0.2348], ["Si", 0.8333, 0.6667, 0.2348], ["Si", 0.8333, 0.1667, 0.2348], ["C", 0.1667, 0.6667, 0.2495], ["C", 0.3333, 0.0, 0.2495], ["C", 0.1667, 0.1667, 0.2495], ["C", 0.3333, 0.5, 0.2495], ["C", 0.5, 0.8333, 0.2495], ["C", 0.5, 0.3333, 0.2495], ["C", 0.6667, 0.6667, 0.2495], ["C", 0.8333, 0.0, 0.2495], ["C", 0.6667, 0.1667, 0.2495], ["C", 0.8333, 0.5, 0.2495], ["C", 0.0, 0.8333, 0.2495], ["C", 0.0, 0.3333, 0.2495], ["H", 0.1667, 0.6667, 0.2744], ["H", 0.3333, 0.0, 0.2744], ["H", 0.1667, 0.1667, 0.2744], ["H", 0.3333, 0.5, 0.2744], ["H", 0.5, 0.8333, 0.2744], ["H", 0.5, 0.3333, 0.2744], ["H", 0.6667, 0.6667, 0.2744], ["H", 0.8333, 0.0, 0.2744], ["H", 0.6667, 0.1667, 0.2744], ["H", 0.8333, 0.5, 0.2744], ["H", 0.0, 0.8333, 0.2744], ["H", 0.0, 0.3333, 0.2744], ["N", 0.5461, 0.2648, 0.8513], ["Ti", 0.9853, 0.347, 0.9299], ["O", 0.6677, 0.5678, 0.8378], ["N", 0.0028, 0.8306, 0.7275], ["O", 0.8159, 0.8262, 0.9127], ["Ti", 0.5071, 0.4048, 0.8225], ["O", 0.1782, 0.1924, 0.7255], ["O", 0.1571, 0.8462, 0.9613], ["O", 0.7668, 0.9343, 0.7311], ["Ti", 0.1879, 0.1547, 0.8157], ["O", 0.3135, 0.8739, 0.904], ["N", 0.2928, 0.0192, 0.7381], ["Ti", 0.1648, 0.9925, 0.7032], ["O", 0.4912, 0.8469, 0.7254], ["Ti", 0.1866, 0.8759, 0.8782], ["N", 0.487, 0.9406, 0.8444], ["N", 0.2713, 0.0525, 0.8502], ["Ti", 0.8123, 0.6504, 0.8047], ["Ti", 0.3341, 0.5261, 0.9397], ["O", 0.8015, 0.1842, 0.85], ["O", 0.1667, 0.6844, 0.7306], ["O", 0.4344, 0.6092, 0.7456], ["Ti", 0.0255, 0.6807, 0.7055], ["O", 0.681, 0.4711, 0.7823], ["Ti", 0.3593, 0.3247, 0.7028], ["O", 0.8365, 0.0794, 0.7932], ["O", 0.1039, 0.3979, 0.8503], ["Ti", 0.1612, 0.1634, 0.9331], ["O", 0.4507, 0.5091, 0.7978], ["O", 0.1722, 0.4718, 0.9096], ["O", 0.1498, 0.7298, 0.8496], ["N", 0.82, 0.317, 0.9098], ["Ti", 0.2885, 0.4874, 0.7797], ["N", 0.385, 0.213, 0.7974], ["Ti", 0.776, 0.187, 0.7731], ["N", 0.9904, 0.9879, 0.6799], ["O", 0.1792, 0.3359, 0.9623], ["Ti", 0.1619, 0.7102, 0.8094], ["O", 0.1529, 0.3003, 0.7964], ["O", 0.9899, 0.1651, 0.9168], ["N", 0.1577, 0.8344, 0.6787], ["Ti", 0.8182, 0.3272, 0.7037], ["O", 0.8327, 0.1732, 0.6775], ["Ti", 0.8205, 0.9878, 0.9328], ["O", 0.688, 0.0118, 0.9088], ["Ti", 0.6479, 0.6407, 0.9302], ["O", 0.6737, 0.3247, 0.9631], ["Ti", 0.6222, 0.7706, 0.7574], ["Ti", 0.4494, 0.0918, 0.8278], ["Ti", 0.6535, 0.1792, 0.9369], ["O", 0.6907, 0.8753, 0.8433], ["O", 0.5052, 0.5131, 0.9621], ["N", 0.1863, 0.03, 0.9093], ["Ti", 0.075, 0.2777, 0.7156], ["O", 0.0011, 0.6949, 0.7871], ["N", 0.9969, 0.9971, 0.9592], ["Ti", 0.9693, 0.2592, 0.8254], ["O", 0.6843, 0.8395, 0.9616], ["O", 0.4946, 0.6256, 0.9116], ["Ti", 0.8481, 0.8354, 0.7038], ["O", 0.8534, 0.5108, 0.8605], ["O", 0.6878, 0.6552, 0.7286], ["O", 0.6766, 0.8494, 0.6768], ["N", 0.4961, 0.0168, 0.9601], ["N", 0.3325, 0.6604, 0.961], ["Ti", 0.3661, 0.2052, 0.8813], ["Ti", 0.6489, 0.9803, 0.7063], ["O", 0.1703, 0.3312, 0.6767], ["O", 0.3928, 0.6226, 0.8563], ["O", 0.1936, 0.4491, 0.7331], ["O", 0.9828, 0.4922, 0.6779], ["O", 0.8451, 0.6791, 0.6774], ["O", 0.5553, 0.8338, 0.7872], ["O", 0.8442, 0.4918, 0.7267], ["Ti", 0.4766, 0.7724, 0.8271], ["O", 0.9985, 0.4734, 0.9613], ["Ti", 0.5143, 0.1649, 0.699], ["O", 0.2966, 0.3162, 0.9054], ["Ti", 0.1274, 0.8943, 0.7676], ["N", 0.2795, 0.6315, 0.8], ["O", 0.0032, 0.7523, 0.8987], ["Ti", 0.704, 0.3644, 0.8842], ["N", 0.0664, 0.9985, 0.7907], ["Ti", 0.3208, 0.6616, 0.72], ["O", 0.3281, 0.655, 0.6778], ["O", 0.2716, 0.8968, 0.7951], ["Ti", 0.4483, 0.1591, 0.763], ["Ti", 0.8776, 0.9364, 0.8152], ["O", 0.51, 0.0057, 0.6755], ["O", 0.3409, 0.3379, 0.8489], ["Ti", 0.6697, 0.0108, 0.865], ["Ti", 0.3513, 0.0141, 0.9346], ["O", 0.9054, 0.7982, 0.8381], ["O", 0.8269, 0.1626, 0.9615], ["N", 0.6646, 0.3133, 0.6773], ["N", 0.495, 0.3156, 0.7304], ["O", 0.0128, 0.1072, 0.8394], ["O", 0.3107, 0.1551, 0.962], ["N", 0.3361, 0.1656, 0.6783], ["N", 0.6457, 0.1553, 0.7272], ["N", 0.5066, 0.1799, 0.9101], ["Ti", 0.2658, 0.4525, 0.8727], ["Ti", 0.6775, 0.4903, 0.7406], ["O", 0.4771, 0.4757, 0.6768], ["O", 0.8432, 0.6837, 0.9613], ["O", 0.8954, 0.3405, 0.7955], ["O", 0.5833, 0.1336, 0.7879], ["Ti", 0.9982, 0.835, 0.9376], ["Ti", 0.8283, 0.6547, 0.8733], ["N", 0.6885, 0.5245, 0.9022], ["O", 0.9089, 0.2564, 0.7348], ["N", 0.7702, 0.7744, 0.7857]]}, "definitions": "The barrier for holes is the channel's valence edge less the insulator's, and that for electrons is the insulator's conduction edge less the channel's. By our own rule, the glass's valence edge passes over one filled level for every 20 anions, which in oxides usually puts it 0.2 to 0.7 eV under the highest, and with nitrogen can put it further. Its conduction edge passes over up to as many empty levels that are spread over fewer than ten atoms.", "run_times": ["r²SCAN and HSE06 on the channel's crystal (8 atoms): 8 s on 16 vCPUs (Intel Xeon).", "melt, quench and vibrations of the glass with PET-MAD, 6 runs (107 atoms): 1,959 to 2,448 s each on 4 vCPUs (AMD EPYC).", "r²SCAN relaxation of the glass in the DFT code, 6 runs (107 atoms): 174 to 356 s each on 16 vCPUs (AMD EPYC).", "levels of the glass in the DFT code, once with HSE06 and twice with dielectric-dependent PBE0, 6 runs (107 atoms): 289 to 565 s each on 16 vCPUs (AMD EPYC).", "melt and quench of the insulator on the channel with PET-MAD, 10 runs (280 atoms): 668 to 1,707 s each on 16 vCPUs (AMD EPYC, Intel Xeon).", "r²SCAN relaxation of the stack in the DFT code, 10 runs (376 atoms): 231 to 382 s each on 16 vCPUs (AMD EPYC, Intel Xeon)."]}